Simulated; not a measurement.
{"formula": "Ca2Au15Sb2", "space_group": "R-3m", "property": "plasma frequency and Fermi velocity", "method": {"name": "r²SCAN", "program": "The DFT code and BoltzTraP2 26.3.1", "known_error": "In our tests on 28 metals, its plasma frequencies missed the measured ones by 13% in the median and were mostly too high, most of all in the magnets Fe and FeSn, at 1.7 and 2.6 times the measured."}, "notes": ["BoltzTraP2 interpolated the bands from 3560 irreducible k-points. The sums over the Fermi surface are at 300 K, without spin–orbit coupling. The plasma frequency is Drude's, unscreened. All electrons are taken to have one mean free path λ, which isn't calculated. Correlations that make electrons heavier are left out."], "structure": {"cell": {"a": 9.809, "c": 13.915}, "sites": [["Ca", "6c", 0, 0, 0.3592], ["Au", "9d", 0.5, 0, 0.5], ["Au", "18f", 0.345, 0, 0], ["Au", "18h", 0.1617, 0.8383, 0.5051], ["Sb", "6c", 0, 0, 0.105]], "relaxed_in": "r²SCAN", "starting_structure": "a calculated one from the Alexandria database"}, "values": {"plasma_frequency_eV": 4.06, "rms_fermi_velocity_1e5_m_per_s": 6.78, "resistivity_times_mean_free_path_1e-16_ohm_m2": 21.5, "lowest_plasma_frequency_eV": 3.44, "highest_plasma_frequency_eV": 5.07, "resistivity_times_mean_free_path_along_best_axis_1e-16_ohm_m2": 14.7, "resistivity_times_mean_free_path_along_worst_axis_1e-16_ohm_m2": 28.0}, "ground_state": {"method": "r²SCAN", "program": "dft", "energy_above_hull_meV_per_atom": 40, "magnetic_order": "none"}, "notes_on_the_results": {"notes": ["The plasma frequency is 3.44 eV in the ab plane and 5.07 along c, with a root mean square of 4.06. On their own k-mesh, these sums have 0.28 states per eV and atom at the Fermi level.", "The resistivity times λ is 28.0 × 10⁻¹⁶ Ω m² in the ab plane and 14.7 along c, with a harmonic mean of 21.5."]}, "run_times": {"this_property": ["r²SCAN single point with band energies, 16 runs (19 atoms, 112 k-points): from 19 s (bands at 31 k-points) to 3.5 min (bands at 712 k-points) on 16 vCPUs, summing to 29 min.", "BoltzTraP2, band interpolation and Boltzmann transport, 5 runs (19 atoms, 6 bands): from 4 s (31 irreducible k-points) to 17 s (1,248 irreducible k-points) on 4 vCPUs (Intel Xeon), summing to 37 s.", "BoltzTraP2, band interpolation and Boltzmann transport (19 atoms, 6 bands, 3,560 irreducible k-points): 63 s on 32 vCPUs (Intel Xeon).", "Together these used 8.4 vCPU-hours."]}}